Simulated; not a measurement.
{"formula": "BaLaGa", "space_group": "P4/nmm", "property": "optical response and colour of a metal", "method": {"name": "r²SCAN", "program": "dft", "known_error": "In our tests on 21 metals, its reflectance near 633 nm missed the measured one by 4 percentage points in the median, but by 19 to 28 in copper, TiN and AuAl₂, and in an earlier test by 38 in VN."}, "notes": ["The spectrum is that of independent particles, without local fields or spin–orbit coupling. The free electrons' damping isn't calculated, but taken as 0.1 eV. The transitions between bands are smeared by 0.1 eV, and their lifetimes, which would smooth peaks and dips, are left out.", "A reflectance is a flat surface's at normal incidence, and the colour is that of its mirror reflection in daylight. They and ε are means over polarisations. The film is free-standing and has that mean ε, and the sunlight is AM1.5G. The sphere is far smaller than the wavelength, and a value for a range is a mean over photon energy. The dip is the lowest clear local minimum from 390 to 750 nm, and its place is only rough.", "r²SCAN misplaces the f levels of La, so the transitions from or to them are unreliable.", "The lowest plasmon is taken as the first energy at which ε₁ rises through zero with an ε₂ under 2, or under 5 if that zero is sharp. The strongest peak of energy loss can lie far higher. Over 8 eV ε₁ often grazes zero, so the plasmon can be many eV wide, and another zero could have counted. Its energy hasn't been tested against measurement."], "structure": {"origin_choice": 2, "cell": {"a": 5.235, "c": 8.053}, "sites": [["Ba", "2c", 0.25, 0.25, 0.3743], ["La", "2a", 0.75, 0.25, 0], ["Ga", "2c", 0.25, 0.25, 0.7823]], "relaxed_in": "r²SCAN", "starting_structure": "a calculated one from the Alexandria database"}, "values": {"unscreened_plasma_energy_of_free_electrons_eV": 1.69, "least_unscreened_plasma_energy_over_polarisations_eV": 0.85, "polarisation_of_plasmon_and_onset": "across c", "lowest_plasmon_eV": 9.44, "interband_onset_eV": null, "reflectance_percent": {"450 nm": 63, "550 nm": 51, "633 nm": 50, "650 nm": 51}, "permittivity_at_633_nm": {"ε1": 0.63, "ε2": 16}, "dip_in_reflectance": {"wavelength_nm": 620, "reflectance_percent": 50}, "interband_ε2": {"0.5 eV": 24, "0.75 eV": 31, "1 eV": 33, "1.25 eV": 26, "1.5 eV": 23, "2 eV": 16, "3 eV": 7.4, "5 eV": 4.0}, "colour_CIELAB": {"L*": 77, "a*": 1, "b*": -9, "C*": 9}, "sunlight_absorbed_by_an_opaque_piece_percent": 45, "daylight_through_a_10_nm_film_percent": 25, "width_of_hyperbolic_range_eV": 0.0, "absorption_of_a_small_sphere_in_water_um2_per_um3": {"400 to 700 nm": 19, "700 to 1350 nm": 5.3}, "mean_interband_ε2_from_800_to_2500_nm": 29}, "ground_state": {"method": "r²SCAN", "program": "dft", "energy_above_hull_meV_per_atom": 32, "magnetic_order": "none"}, "notes_on_the_results": {"notes": ["The free electrons' plasma energy is 1.69 eV (2.0 across c and 0.9 along c). The plasmon is given for light polarised across c, where the crystal conducts best. That polarisation's ε₁ first rises through zero at 0.46 eV, but with an ε₂ of 28 that is too damped to count as a plasmon. The lowest zero that is sharp, or has little loss, is the plasmon at 9.44 eV. By axis, the lowest plasmons are: none under 8 eV (a zero at 0.46 eV is too damped) across c and 4.67 eV along c.", "Up to 8 eV, the mean ε₂ of the transitions between bands has local peaks of 36 at 0.9 eV, 8.9 at 3.5 eV and 4.8 at 5.2 eV. For light polarised across c, the ε₂ of the transitions between bands is already over 1 at 0.3 eV, the lowest energy that is looked at, so no onset is given. A clear window, in which it stays under 1 just above the plasmon, is looked for only where the plasmon lies under 5 eV.", "At 633 nm, by axis, ε is 3.1 + 16i across c and −4.3 + 16i along c. Depending on the polarisation, it reflects 47% across c and 56% along c, a contrast of 9 points.", "Between 0.5 and 5 eV, a small sphere of it in water absorbs with its most prominent peak at 4.32 eV, where its cross-section for each volume is 134 μm² per μm³ and ε is −2.2 + 2.5i for the polarisation that absorbs most. The sphere's plasmon needs ε₁ near −3.5 and a small ε₂.", "From 1.60 eV to 2.37 eV, ε₁ is negative for one polarisation and positive for another, and that is the widest of several such stretches. But to count as hyperbolic it has to be larger in size than ε₂ in both, and no such range is 0.05 eV wide. Within that stretch it comes nearest at 2.04 eV, where ε is 3.8 + 17i across c and −3.8 + 16i along c."]}, "run_times": {"this_property": ["r²SCAN single point with independent-particle optics (6 atoms, 294 k-points, 147-point k-mesh for the optics, 128 bands, k·p interpolation between the k-points): 60 s on 4 vCPUs (Intel Xeon)."]}}